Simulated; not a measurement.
{"property": "segregation of a dopant, solute or vacancy to a planar fault", "host": "Ag", "host_structure": "fcc", "fault": "coherent twin boundary on (1 1 1)", "guest": "Zr on a site of Ag", "series": ["Guests on sites of Ag at the coherent twin boundary on (1 1 1) in fcc Ag"], "definition": "A segregation energy is that of the cell with the guest at a site, less that with it at the reference, 7.1 Å from the fault's middle. A negative one means that the fault binds the guest.", "method": "r²SCAN in VASP 6.6.1, with plane waves and PAW, in a fixed periodic cell of 168 sites, in which the faults lie 17 Å apart and the guest 10.1 Å from its images. The learned potential PET-MAD, which knows no charge, relaxed 12 starts, with the guest or its neighbours pushed off each site. r²SCAN relaxed every atom, from each ideal site, with no shake to break a start's symmetry. It took the PAW files Ag and Zr_sv, and our own optimiser moved the atoms. Any Bader charges are critic2's, on VASP's grid, and any moments are within the PAW spheres. The plane waves had a cutoff of 350 eV, with Gaussian smearing of 0.2 eV, and energies are taken to zero width. It was relaxed on 4×4×1 k-points, and its energy is on 6×6×2. Each final structure was run with and without spin, on the coarser mesh, and the lower state kept. PBEsol and RPBE repeated the main sites as single points on r²SCAN's structures, at 350 and 350 eV. The structures were scaled by 0.987 for PBEsol and 1.026 for RPBE, which brings the pure host to that functional's own volume. There is no spin–orbit coupling, and no vibration or temperature. Neighbours are listed out to 3.54 Å, or to 1.22 times the nearest one's distance if that is more. The clean fault's and the perfect crystal's values are from smaller cells, with their own meshes and cutoffs.", "known_errors": "No segregation energy has been checked directly. The changes that they imply in an intrinsic fault's energy missed their check against four measured alloys of Cu and Ag, with 5 to 10% of solute: all fell, as measured, but the median error was 75% (8 mJ/m²), and the three of Cu fell too far. Wider or longer cells, or denser k-meshes, moved the energies of ten substitutional solutes in nonmagnetic elemental metals by 0.005 eV (5%) on average, and at most by 0.02. Larger cells weren't tried in compounds. A search with three times the starts and no symmetry changed one of 13 cases drawn at random, none of them an interstitial, by over 0.01 eV. That was Ni in TiN, by 0.06, which can leave its site in several directions. A metal's expansion is an estimate, corrected by the finer mesh's stress and a guessed stiffness, and can differ by 0.05 Å from its relaxed structure's. Any checks and tests that are quoted were made in another program, our DFT code, on like cells. On six nonmagnetic solutes in metals, the two programs' segregation energies differed on average by 0.005 eV (6%) in r²SCAN, and 0.006 (9%) in PBEsol and RPBE.", "segregation_energy_on_the_site_nearest_the_fault's_middle_eV": {"r2SCAN": 0.03, "PBEsol": 0.034, "RPBE": 0.023}, "agreement": "The methods agree on the sign. They span 0.011, or 38% of their mean size.", "lowest_site_near_the_fault": {"height_ang": -2.38, "segregation_energy_eV": {"r2SCAN": -0.003, "PBEsol": -0.001, "RPBE": -0.001}}, "sites": [{"height_ang": 0.0, "segregation_energy_eV": {"r2SCAN": 0.03, "PBEsol": 0.034, "RPBE": 0.023}, "r2SCAN": {"without_the_guest": {"stacking": "hexagonal", "neighbours_ang": "6 Ag at 2.904, 6 Ag at 2.909"}, "neighbours_ang": "6 Ag at 2.925, 6 Ag at 2.940", "move_off_the_site_ang": 0.0, "bader_charge_e": 1.6, "segregation_on_the_coarser_mesh_eV": 0.017}}, {"height_ang": -2.38, "segregation_energy_eV": {"r2SCAN": -0.003, "PBEsol": -0.001, "RPBE": -0.001}, "r2SCAN": {"without_the_guest": {"stacking": "cubic", "neighbours_ang": "9 Ag at 2.904, 3 Ag at 2.909"}, "neighbours_ang": "6 Ag at 2.924, 6 Ag at 2.935", "move_off_the_site_ang": 0.0, "bader_charge_e": 1.6, "segregation_on_the_coarser_mesh_eV": -0.002}}, {"height_ang": -4.75, "segregation_energy_eV": {"r2SCAN": 0.003}, "r2SCAN": {"without_the_guest": {"stacking": "cubic", "neighbours_ang": "12 Ag at 2.905"}, "neighbours_ang": "6 Ag at 2.923, 6 Ag at 2.934", "move_off_the_site_ang": 0.0, "bader_charge_e": 1.6, "segregation_on_the_coarser_mesh_eV": 0.006}}, {"height_ang": -7.12, "role": "the reference", "stands_at_eV": 0.0, "r2SCAN": {"without_the_guest": {"stacking": "cubic", "neighbours_ang": "12 Ag at 2.905"}, "neighbours_ang": "6 Ag at 2.923, 6 Ag at 2.933", "move_off_the_site_ang": 0.0, "bader_charge_e": 1.6}}], "clean_fault_r2SCAN": {"energy_mJ_per_m2": 9.3, "expansion_along_the_normal_ang": 0.01, "volume_for_each_site_ang3": 17.33}, "perfect_crystal_r2SCAN": {"space_group": "Fm-3m (225)", "unstrained_cell_to_which_the_indices_refer": {"a_ang": 4.106, "b_ang": 4.106, "c_ang": 4.106, "alpha": 90.0, "beta": 90.0, "gamma": 90.0}, "bulk_modulus_at_fixed_shape_and_sites_GPa": 103}, "structures_r2SCAN": {"about": "The atoms are those nearest the guest, in Å from it, with z along the fault's normal.", "cell_ang": [[8.711, -5.029, 0.0], [0.0, 10.058, 0.0], [0.0, 0.0, 33.229]], "at_a_height_of_0.0_ang": ["Zr 0.000 0.000 0.000", "Ag 1.471 2.528 0.000", "Ag 2.925 0.010 0.000", "Ag -1.454 -2.538 0.000", "Ag 1.454 -2.538 0.000", "Ag -2.925 0.010 0.000", "Ag -1.471 2.528 0.000", "Ag 1.464 0.845 -2.405", "Ag 1.464 0.845 2.405", "Ag 0.000 -1.690 -2.405", "Ag 0.000 -1.690 2.405", "Ag -1.464 0.845 -2.405", "Ag -1.464 0.845 2.405", "Ag -2.891 -1.669 -2.373", "Ag -2.891 -1.669 2.373", "Ag 2.891 -1.669 -2.373", "Ag 2.891 -1.669 2.373", "Ag 0.000 3.338 -2.373", "Ag 0.000 3.338 2.373", "Ag -4.348 -2.510 0.000", "Ag 0.000 5.020 0.000", "Ag 4.348 -2.510 0.000", "Ag 1.449 -4.204 -2.386", "Ag 1.449 -4.204 2.386", "Ag -2.916 3.357 -2.386", "Ag -2.916 3.357 2.386", "Ag -1.453 -0.839 -4.765", "Ag -1.453 -0.839 4.765", "Ag 1.453 -0.839 -4.765", "Ag 1.453 -0.839 4.765"], "at_the_reference": ["Zr 0.000 0.000 0.000", "Ag 1.462 2.532 0.000", "Ag 2.923 0.000 0.000", "Ag -1.462 -2.532 0.000", "Ag 1.462 -2.532 0.000", "Ag -2.923 0.000 0.000", "Ag -1.462 2.532 0.000", "Ag 1.465 0.846 -2.396", "Ag -1.465 -0.846 2.396", "Ag 1.465 -0.846 2.396", "Ag 0.000 -1.691 -2.396", "Ag 0.000 1.692 2.396", "Ag -1.465 0.846 -2.396", "Ag 2.895 1.672 2.374", "Ag 0.000 -3.343 2.374", "Ag -2.895 1.672 2.374", "Ag -2.896 -1.672 -2.374", "Ag 2.896 -1.672 -2.374", "Ag 0.000 3.344 -2.374", "Ag 4.355 2.515 0.000", "Ag 0.000 -5.029 0.000", "Ag -4.355 2.515 0.000", "Ag 2.913 -3.357 2.381", "Ag 1.450 -4.201 -2.381", "Ag -1.450 4.201 2.381", "Ag -2.913 3.357 -2.381", "Ag 1.452 0.838 4.758", "Ag -1.452 -0.838 -4.758", "Ag 0.000 -1.677 4.758", "Ag 1.452 -0.838 -4.758"]}, "run_times": ["r²SCAN relaxation of the perfect crystal, in VASP (1 atoms): 360 s on 16 vCPUs (AMD EPYC).", "r²SCAN relaxation of a fault, with single points of it and of the perfect crystal, in VASP (14 atoms): 1,988 s on 32 vCPUs (AMD EPYC).", "a search of a guest's sites and forms on the learned potential PET-MAD (168 atoms): 50 s on 16 vCPUs (AMD EPYC).", "r²SCAN runs of the wide cell without a guest, in VASP, 2 runs (168 atoms): 3,645 to 20,328 s each on 32 vCPUs (AMD EPYC, Intel Xeon).", "r²SCAN relaxation and single point of a guest at one site, in VASP, 4 runs (168 atoms): 9,744 to 18,659 s each on 32 vCPUs (AMD EPYC, Intel Xeon).", "PBEsol search for the perfect crystal's volume, in VASP (1 atoms): 79 s on 16 vCPUs (AMD EPYC).", "PBEsol single points on r²SCAN's structures, in VASP, 3 runs (168 atoms): 4,492 to 8,809 s each on 32 vCPUs (AMD EPYC, Intel Xeon).", "RPBE search for the perfect crystal's volume, in VASP (1 atoms): 108 s on 16 vCPUs (AMD EPYC).", "RPBE single points on r²SCAN's structures, in VASP, 3 runs (168 atoms): 4,338 to 14,610 s each on 32 vCPUs (AMD EPYC, Intel Xeon)."]}